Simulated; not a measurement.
{"material": "amorphous Si₅₀B₃₀P₂₀ oxide", "nominal_atomic_percent": {"B": 10.17, "O": 66.1, "P": 6.78, "Si": 16.95}, "how_its_cells_were_made": "The learned potential PET-MAD-S 1.6 cooled 6 melts of about 100 atoms (starting temperature 4200 to 4500 K) at 120 K/ps, with its pressure corrected to DFT's, to 45% of their starting temperature, and then to 300 K in a few ps. VASP, in r²SCAN+rVV10 without spin, then relaxed each glass's atoms and volume at 0 K. Springs kept the hot anions from pairing. So fast a quench leaves more disorder than a real glass has, and the composition may really crystallise or unmix.", "cell": "Number 1 of 6. One cell's values scatter about the glass's.", "atoms_in_the_cell": {"B": 11, "O": 68, "P": 7, "Si": 17}, "structure": {"method": "A learned potential's quench, last relaxed in r²SCAN+rVV10 by our DFT code.", "cubic_cell_side_angstrom": 11.074, "positions_angstrom": {"B": [[3.61, 9.71, 9.36], [6.8, 4.1, 0.62], [10.41, 7.0, 9.29], [7.49, 8.78, 1.23], [9.36, 0.93, 5.49], [7.81, 0.41, 9.74], [7.62, 6.49, 0.23], [0.22, 6.62, 2.07], [4.34, 10.2, 3.91], [10.67, 7.3, 4.29], [2.47, 7.81, 8.1]], "O": [[6.92, 4.35, 5.3], [5.49, 3.97, 0.95], [8.03, 7.57, 0.95], [4.66, 5.25, 6.42], [8.26, 5.91, 3.81], [0.74, 10.04, 5.4], [1.35, 1.59, 10.16], [5.13, 7.5, 5.2], [10.02, 9.51, 7.13], [7.4, 10.55, 8.83], [4.0, 7.63, 1.04], [0.25, 6.27, 4.94], [10.18, 3.75, 6.53], [4.09, 9.99, 5.26], [3.52, 5.28, 2.05], [7.05, 5.82, 7.48], [9.6, 6.27, 8.5], [2.77, 10.84, 9.28], [2.06, 9.79, 2.63], [1.81, 4.21, 5.88], [5.21, 1.95, 5.36], [9.98, 8.26, 5.03], [7.48, 6.6, 9.94], [3.2, 8.44, 9.15], [1.36, 4.2, 9.34], [9.72, 1.24, 6.79], [4.44, 0.39, 3.43], [0.31, 10.67, 9.07], [8.22, 4.16, 9.03], [10.03, 0.31, 0.66], [7.44, 3.02, 0.14], [2.38, 1.15, 1.69], [9.98, 3.25, 10.8], [9.0, 1.89, 4.63], [2.72, 5.83, 10.7], [1.49, 6.94, 1.65], [2.66, 1.94, 4.77], [2.27, 6.33, 8.32], [10.69, 2.53, 8.71], [4.38, 3.03, 3.13], [3.44, 7.76, 6.81], [8.34, 9.75, 1.76], [2.82, 6.13, 4.65], [4.93, 9.97, 9.49], [7.64, 3.5, 3.11], [10.67, 5.48, 1.68], [5.85, 5.2, 3.26], [1.41, 10.37, 0.23], [1.26, 8.45, 7.78], [0.94, 1.92, 6.75], [4.71, 9.14, 3.13], [10.19, 2.98, 2.53], [7.44, 5.3, 0.84], [1.06, 3.52, 0.69], [9.35, 10.67, 5.08], [1.22, 4.35, 3.31], [3.8, 10.26, 0.87], [6.18, 9.04, 1.0], [10.71, 7.47, 2.95], [0.4, 6.41, 9.99], [8.22, 1.12, 2.25], [8.35, 1.56, 9.31], [5.39, 0.78, 7.73], [5.96, 3.32, 7.48], [10.3, 8.35, 9.44], [5.76, 9.28, 7.14], [3.44, 2.53, 7.21], [7.59, 0.16, 0.01]], "P": [[8.67, 0.09, 1.15], [1.69, 5.67, 9.58], [10.61, 2.51, 7.18], [10.44, 9.63, 5.6], [2.4, 10.76, 1.58], [7.27, 4.85, 3.87], [1.44, 0.1, 10.0]], "Si": [[5.9, 10.43, 8.29], [4.66, 9.03, 1.52], [4.14, 1.81, 4.13], [0.45, 3.02, 10.26], [6.18, 4.71, 6.7], [5.0, 2.12, 6.96], [8.83, 2.38, 3.11], [0.26, 4.01, 2.01], [8.58, 2.98, 10.06], [4.67, 8.77, 6.1], [3.95, 6.49, 5.71], [2.93, 6.46, 1.15], [4.78, 4.34, 2.34], [8.09, 5.71, 8.72], [1.44, 5.2, 4.66], [2.23, 2.67, 6.14], [11.06, 9.24, 8.33]]}}, "density": {"method": "The volume that VASP's r²SCAN+rVV10 gave after the learned potential's quench.", "known_error": "It was 4% from the measured density (root mean square) in 45 oxide glasses and dense films.", "g_per_cm3": 2.32}, "thermal_conductivity": {"method": "Calculated by the harmonic theory of Allen and Feldman, in r²SCAN+rVV10 without spin, by our plane-wave PAW DFT code. That relaxed the cell's atoms again at its volume, to 0.003 eV/Å, and found its force constants by perturbation theory, at 500 eV and Γ. They were interpolated to 4×4×4 wavevectors, with the long-ranged forces of the Born charges. A mode's diffusivity sums its couplings to the others by the heat flux, and we gave that sum's delta function a Gaussian's standard deviation of 1.6 meV, which is four spacings of the lower half of the modes. The modes have Bose–Einstein statistics, and the structure is frozen at every temperature. Anharmonicity, the long free paths of sound waves, any electrons' heat and a film's interfaces are left out.", "known_error": "It usually reads low, and it failed its check on films. For about 55 bulk oxide glasses at room temperature, it gave a median 0.8 of the measured value, and 0.65 to 1.1 for eight in ten. About a quarter of those were measured as diffusivities, which we multiplied by our own heat capacities. For 19 oxide and nitride films the median was 0.8 too, but that range was 0.5 to 1.6, and it predicted the changes between one laboratory's films no better than assuming none. In–Zn and In–Ga–Zn oxides read 0.45 to 0.75, and no oxide of Hf or Zr could be checked. Other temperatures are nearly unchecked, and the cold values can be much lower still, as Si₃N₄'s was at 100 K.", "at_300_k_w_per_m_k": 0.774, "along_x_y_and_z_at_300_k_w_per_m_k": [0.596, 0.976, 0.749], "by_temperature_w_per_m_k": {"100 K": 0.375, "150 K": 0.522, "200 K": 0.63, "250 K": 0.711, "300 K": 0.774, "400 K": 0.862, "500 K": 0.921, "600 K": 0.961}}, "dielectric_response": {"method": "Perturbation theory in r²SCAN+rVV10 by our DFT code, on a shifted 2×2×2 mesh, with the ions' part from the harmonic modes at Γ. One soft mode can dominate that part in a cell.", "known_error": "These weren't themselves checked against measurements. In 356 oxide cells both constants were a median 2% above those of a method in VASP, whose static constant erred by about 25% against measured oxides. That one was 1.6 to 1.8 times too high for five of nine films with much La or Zr, and only 0.4 to 0.6 of the four highest measured constants, those of Nb₂O₅, SrTa₂O₆, LaLuO₃ and a bismuth borate.", "electronic_dielectric_constant": 2.27, "static_dielectric_constant": 4.44, "mean_born_charges_e": {"B": 2.33, "O": -1.56, "P": 3.43, "Si": 3.33}}, "run_times": ["r²SCAN+rVV10 relaxation, perturbation theory with a field and Allen–Feldman sums in our DFT code (103 atoms): 425 s on 16 vCPUs (AMD EPYC)."]}